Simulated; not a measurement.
{"formula": "CeUBr2Cl4", "space_group": "Pm", "property": "effective masses", "method": {"name": "r²SCAN+U without spin–orbit coupling or phonons, as the bare bands' conductivity masses, averaged over each edge's carriers at 300 K", "program": "The DFT code and BoltzTraP2 26.3.1"}, "notes": ["A carrier's mass is the harmonic mean over directions.", "The distance to the next band is the least at one k-point, among the states within 0.1 eV of the edge.", "The masses are averaged over magnetic domains.", "The moments are held in their order, which a real crystal may have lost at 300 K. Another order, even of nearly the same energy, can halve or double a heavy mass.", "Values are capped at 50 mₑ. A heavier mass is only rough, and the interpolation's noise can make it far too light.", "These masses can depend strongly on the U, and with the same U two codes differed by a quarter in one of our tests. Real carriers in such a crystal may hop as small polarons, which are left out.", "In reality an actinide's 5f bands are much changed by spin–orbit coupling and by correlation, which are left out, so the figures for any edge that is made of them are only a rough guide.", "The remaining notes are on the crystal's structure and ground state.", "The ground state's moments on uranium are the spins alone, without the orbital moments that spin–orbit coupling brings. The real moments on uranium, and their order, may be quite different, or they may vanish.", "In our tests on UO₂, CeO₂ and CeF₃, the gap in r²SCAN+U was about 1 to 3 eV too narrow (against the measured gaps in Chen and Kaltsoyannis, J. Phys. Chem. C 126, 11426, 2022; Lukens et al., Chemical Science, 2023; and Itoh et al., Journal of Luminescence, 2009).", "With spin–orbit coupling a gap in r²SCAN+U is usually too narrow, so it needn't be nearer the real one than the gap without.", "r²SCAN+U can choose the wrong magnetic order, or give one to a crystal that really has none."], "caution": "Some of these results are doubtful; see the notes after them.", "structure": {"cell": {"a": 7.446, "b": 4.367, "c": 7.7, "beta": 117.05}, "sites": [["Ce", "1a", 0, 0, 0], ["U", "1b", 0.344, 0.5, 0.6736], ["Br", "1a", 0.3863, 0, 0.4122], ["Br", "1b", 0.9542, 0.5, 0.2581], ["Cl", "1a", 0.0708, 0, 0.6509], ["Cl", "1a", 0.5731, 0, 0.9336], ["Cl", "1b", 0.2693, 0.5, 0.0201], ["Cl", "1b", 0.7654, 0.5, 0.7393]], "relaxed_in": "r²SCAN+U (U = 1 eV on Ce and 1 eV on uranium)", "starting_structure": "a calculated one from the Open Quantum Materials Database"}, "values": {"electron_mass_mₑ": "over 50", "electron_masses_by_direction_mₑ": {"along b": "over 50", "normal to the ab plane": "over 50", "along a": "over 50"}, "electron_density_of_states_mass_mₑ": 39, "effective_density_of_conduction_states_at_300_K_per_cm3": 6.2e+21, "distance_to_the_next_conduction_band_of_its_spin_eV": 0.02, "hole_mass_mₑ": "over 50", "hole_masses_by_direction_mₑ": {"at 7° from the normal to the ab plane": "over 50", "along b": "over 50", "at 7° from a": "over 50"}, "hole_density_of_states_mass_mₑ": 24, "effective_density_of_valence_states_at_300_K_per_cm3": 2.9e+21, "distance_to_the_next_valence_band_of_its_spin_eV": 0.07}, "ground_state": {"method": "r²SCAN+U", "program": "dft", "energy_above_hull_meV_per_atom": 0, "magnetic_order": "antiferromagnetic", "kind_of_order_is_decided_in_this_method": false}, "notes_on_the_results": {"notes": ["Electrons: 900 mₑ along b, 1500 normal to the ab plane and 1700 along a, with a harmonic mean of 1300. Their density-of-states mass, with all bands and valleys, is 39.5 mₑ. At the edge's own wavevector, the next band of its spin lies 0.03 eV higher. Among the states within 0.1 eV of the edge, that vertical distance falls to about 0.02 eV.", "Holes: 150 mₑ at 7° from the normal to the ab plane, 160 along b and 490 at 7° from a, with a harmonic mean of 200. Their density-of-states mass, with all bands and valleys, is 23.6 mₑ. At the edge's own wavevector, the next band of its spin lies 0.09 eV lower. Among the states within 0.1 eV of the edge, that vertical distance falls to about 0.07 eV.", "The gap of these bands, 0.87 eV, is well under HSE06's, 2.66, so their edges may be other states than the real ones, or have other shapes.", "The conduction band may be cerium's 4f, which r²SCAN misplaces.", "The magnetic cell is twice as large as the crystal's primitive cell. That folds the bands, so the next band can be the same one, brought from another wavevector.", "The remaining notes are on the crystal's structure and ground state.", "The magnetic order is undecided, since the lowest states are too close to rank with confidence.", "The gap depends on the order: in r²SCAN+U and on the same k-points, another state, with a net moment of 4.0 μB per formula unit, has a gap that is 0.06 eV narrower."], "on_the_method": {"known_error": "We have no test on magnets or on bands as narrow as its electrons' and holes', whose masses depend strongly on the functional and the U, and whose real carriers often hop as small polarons."}}, "run_times": {"this_property": ["r²SCAN+U single point with band energies, 4 runs (16 atoms, 105 k-points, spin-polarised): from 4.3 min (bands at 74 k-points) to 17 min (bands at 320 k-points) on 16 vCPUs (Intel Xeon), summing to 42 min.", "BoltzTraP2, band interpolation and Boltzmann transport (16 atoms, 12 bands, 74 irreducible k-points): 4 s on 4 vCPUs (Intel Xeon).", "Together these used 11 vCPU-hours."]}}